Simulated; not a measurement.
{"material": "ZrSi₂ on GaP(001)", "family": "semiconductors under one contact", "design": {"semiconductor": "GaP", "face": "(001)", "contact": "ZrSi2"}, "name": "ZrSi₂ on GaP(001)", "semiconductor": "GaP", "semiconductor_face": "(001)", "contact": "ZrSi2", "contact_structure": "C49", "contact_space_group": "Cmcm", "spin": "none, so any magnetic order is left out", "terminating_element": null, "segregated_element": null, "method": "Periodic cells of alternating semiconductor and contact, each with two interfaces and its own orientation of the contact, which takes the strain. The learned potential PET-MAD chose each cell's endings and arrangement. Our DFT code then relaxed all but the semiconductor's middle in r²SCAN (PAW, 480 eV). A barrier joins r²SCAN's Fermi level to the bulk's HSE06 band edges through the electrostatic potential in that middle, with spin–orbit coupling in the valence edge. It and the interface energy are means of the cell's two interfaces. The interface energy is against the bulk semiconductor and the strained contact, whose strain energy is the learned potential's, at the chemical potentials given, which are in the middle of any range that is left free, and against the pure element for any added atoms. That with no reservoir has each cell at the potentials that favour it least, of those that the two crystals allow. A relaxation has settled once its forces are under 0.12 eV/Å and the next step promises under 0.03 eV, or once they are under 0.35 eV/Å and two steps have gained under 0.03 eV.", "check_against_measurements": {"summary": "The calculated electron barriers were compared with 84 published values, for cleanly laid metals and a few silicides on 16 semiconductors, and their difference between two semiconductors under one contact was 0.42 eV off (root mean square), or 0.38 eV without two partly finished cases. Diamond, SiC, GaN and ZnO were then set aside, as their barriers had been 0.6 to 1.2 eV off in separate checks of changing the contact, and on the other eleven it was 0.30 eV off, against 0.58 eV for predicting none, with barriers that were 0.16 eV too low on average, and nearly 0.4 eV on ZnS, ZnTe and CdTe. The difference between two contacts on one III–V crystal was worse than predicting none, and so was that between two nitrides or other such compounds on Si or Ge. On Ge, counting a later comparison, six of the seven contacts that were calculated under 0.35 eV measure 0.49 to 0.60. The ordered alloys, InAs, GaSb, AlSb, AlP, BP, BAs, BeTe, CdSe, the polar faces of CdS, compound contacts on any of these but Si and Ge, hole barriers, interface energies and the effect of changing the face are unchecked.", "properties": {"electron barrier": {"bar": "missed, with an error in a change of 0.42 eV, against a bar of 0.40 and 1.50 for predicting no change, once two partly finished cases are counted", "least_change_taken_as_resolved": "0.45 eV"}}, "failed": {"a barrier's change between two contacts on one III–V crystal": "an error in a change of 0.22 eV, against a bar of 0.40 and 0.17 for predicting no change", "a barrier's change between two nitrides or other such compounds on Si or Ge": "an error in a change of 0.36 eV, against a bar of 0.40 and 0.26 for predicting no change"}}, "notes": ["every interface is clean and at 0 K; the search lets the outer 3 to 4 Å of each crystal mix, which for a reactive metal can take up most or all of the contact, as that may be only 11 Å thick", "the search is short and can miss the lowest arrangement, and the barriers have no image lowering or band bending", "the k-mesh is shifted to leave out the zone's centre, so states at a band's very edge aren't sampled; a negative barrier means that the Fermi level lies in the band, and its size is rough", "VASP supplied the band edges' small steps from the k-mesh to the true extrema, and the spin–orbit shift"], "caution": "Some of these results are doubtful; see the notes after them.", "electron_barrier_eV": 1.13, "hole_barrier_eV": 1.1, "hse06_band_gap_eV": 2.23, "interface_energy_J_per_m2": 0.18, "interface_energy_with_no_reservoir_J_per_m2": 1.24, "values_are": "means over the cells", "cells_without_a_result": 0, "barrier_standard_error_eV": 0.17, "barrier_standard_error_is": "from the difference between a cell's two interfaces", "chemical_potentials_against_the_elements_eV": {"Ga": -0.53, "P": -0.53, "Zr": -0.99, "Si": -0.5}, "cells": [{"contact_face": "(010)", "contact_strains_percent": [5.1, 4.5], "area_angstrom2": 59.4, "formula": "Ga32P37Si31Zr20", "electron_barrier_eV": 1.18, "hole_barrier_eV": 1.06, "interface_energy_J_per_m2": 0.25, "rough_electron_barriers_at_the_semiconductors_upper_and_lower_faces_from_the_field_in_its_middle_eV": [1.82, 0.53], "k_mesh": [4, 4, 1], "largest_force_eV_per_angstrom": 0.107, "relaxation_settled": true, "thickest_mixed_layer_angstrom": 0.5, "contact_atoms": 51, "contact_atoms_over_3.6_angstrom_from_the_semiconductors": 36, "structure_from_the_learned_potential": {"lattice_angstrom": [[7.707, 0.0, 0.0], [0.0, 7.707, 0.0], [3.854, 1.915, 39.174]], "species": ["Si", "Si", "Si", "Si", "Si", "Si", "Si", "Si", "Zr", "Zr", "Zr", "Zr", "P", "P", "P", "P", "Ga", "Ga", "Ga", "Ga", "P", "P", "P", "P", "Ga", "Ga", "Ga", "Ga", "P", "P", "P", "P", "Ga", "Ga", "Ga", "Ga", "P", "P", "P", "P", "Ga", "Ga", "Ga", "Ga", "P", "P", "P", "P", "Ga", "Ga", "Ga", "Ga", "P", "P", "P", "P", "Ga", "Ga", "Ga", "Ga", "P", "P", "P", "P", "Ga", "Ga", "Ga", "Ga", "P", "P", "P", "P", "Ga", "Ga", "Ga", "Ga", "P", "P", "P", "P", "Zr", "Zr", "Zr", "Zr", "Si", "Si", "Si", "P", "Si", "Si", "Si", "Si", "Zr", "Zr", "Zr", "Zr", "Si", "Si", "Si", "Si", "Si", "Si", "Si", "Si", "Zr", "Zr", "Zr", "Zr", "Si", "Si", "Si", "Si", "Si", "Si", "Si", "Si", "Zr", "Zr", "Zr", "Zr"], "cartesian_positions_angstrom": [[-0.001, 3.863, -13.469], [3.853, 7.716, -13.469], [-0.001, 0.009, -13.469], [3.853, 3.863, -13.469], [5.778, 1.934, -13.457], [1.924, 5.788, -13.457], [1.924, 1.934, -13.457], [5.778, 5.788, -13.457], [5.782, 7.714, -11.402], [5.782, 3.86, -11.402], [1.928, 3.86, -11.402], [1.928, 7.714, -11.402], [3.854, 5.784, -10.397], [3.854, 1.93, -10.397], [-0.0, 1.93, -10.397], [-0.0, 5.784, -10.397], [1.927, 5.78, -8.842], [1.927, 1.927, -8.842], [5.781, 5.78, -8.842], [5.781, 1.927, -8.842], [5.782, -0.001, -7.49], [1.927, -0.001, -7.49], [5.782, 3.853, -7.49], [1.926, 3.853, -7.49], [3.855, 3.855, -6.112], [3.855, 0.001, -6.112], [0.001, 3.855, -6.111], [0.001, 0.001, -6.111], [3.854, 5.781, -4.769], [3.854, 1.927, -4.769], [0.0, 5.781, -4.769], [0.0, 1.927, -4.769], [5.781, 1.927, -3.406], [5.781, 5.781, -3.406], [1.927, 1.927, -3.406], [1.927, 5.781, -3.406], [5.781, 3.854, -2.044], [5.781, 0.0, -2.044], [1.927, 3.854, -2.044], [1.927, 0.0, -2.044], [0.0, 0.0, -0.681], [0.0, 3.854, -0.681], [3.854, 0.0, -0.681], [3.854, 3.854, -0.681], [0.0, 1.927, 0.681], [0.0, 5.781, 0.681], [3.854, 1.927, 0.681], [3.854, 5.781, 0.681], [1.927, 5.781, 2.044], [1.927, 1.927, 2.044], [5.781, 5.781, 2.044], [5.781, 1.927, 2.044], [1.927, 0.0, 3.406], [1.927, 3.854, 3.406], [5.781, 0.0, 3.406], [5.781, 3.854, 3.406], [3.854, 3.854, 4.769], [3.854, 0.0, 4.769], [7.708, 3.854, 4.769], [7.708, 0.0, 4.769], [3.852, 5.78, 6.123], [3.852, 1.927, 6.123], [7.707, 5.78, 6.121], [7.707, 1.927, 6.121], [5.782, 1.928, 7.502], [1.925, 5.78, 7.503], [5.782, 5.78, 7.502], [1.925, 1.929, 7.503], [1.92, 7.708, 8.85], [5.785, 7.707, 8.85], [5.785, 3.854, 8.854], [1.92, 3.854, 8.854], [3.854, 7.707, 10.219], [3.853, 3.853, 10.226], [-0.0, 7.706, 10.242], [-0.001, 3.852, 10.248], [3.849, 1.919, 11.582], [3.849, 5.787, 11.582], [7.702, 1.921, 11.617], [7.703, 5.784, 11.618], [5.754, 5.746, 13.433], [1.942, 5.746, 13.434], [5.755, 1.945, 13.435], [1.941, 1.944, 13.435], [7.7, 7.698, 14.146], [3.846, 7.7, 14.145], [7.7, 3.845, 14.163], [3.846, 3.844, 14.189], [5.771, 7.698, 15.65], [1.924, 7.698, 15.651], [1.894, 3.845, 15.677], [5.801, 3.844, 15.677], [3.847, 1.94, 16.394], [3.846, 5.75, 16.395], [7.7, 1.901, 16.401], [7.699, 5.787, 16.401], [1.92, 1.918, 18.492], [1.92, 5.777, 18.492], [5.769, 1.918, 18.492], [5.769, 5.777, 18.492], [7.704, 3.846, 18.507], [7.704, 7.7, 18.518], [3.85, 3.847, 18.513], [3.85, 7.7, 18.508], [1.921, 3.845, 20.597], [1.926, 7.699, 20.596], [5.778, 3.845, 20.597], [5.772, 7.699, 20.597], [7.704, 1.918, 21.346], [7.704, 5.774, 21.346], [3.85, 1.921, 21.347], [3.85, 5.771, 21.346], [1.924, 1.92, 22.854], [1.924, 5.774, 22.854], [5.778, 1.92, 22.854], [5.778, 5.774, 22.854], [7.705, 7.701, 23.59], [7.705, 3.847, 23.591], [3.852, 7.701, 23.591], [3.852, 3.847, 23.591]]}, "structure_relaxed_in_r2scan": {"lattice_angstrom": [[7.707, 0.0, 0.0], [0.0, 7.707, 0.0], [3.853, 1.922, 39.211]], "species": ["Si", "Si", "Si", "Si", "Si", "Si", "Si", "Si", "Zr", "Zr", "Zr", "Zr", "P", "P", "P", "P", "Ga", "Ga", "Ga", "Ga", "P", "P", "P", "P", "Ga", "Ga", "Ga", "Ga", "P", "P", "P", "P", "Ga", "Ga", "Ga", "Ga", "P", "P", "P", "P", "Ga", "Ga", "Ga", "Ga", "P", "P", "P", "P", "Ga", "Ga", "Ga", "Ga", "P", "P", "P", "P", "Ga", "Ga", "Ga", "Ga", "P", "P", "P", "P", "Ga", "Ga", "Ga", "Ga", "P", "P", "P", "P", "Ga", "Ga", "Ga", "Ga", "P", "P", "P", "P", "Zr", "Zr", "Zr", "Zr", "Si", "Si", "Si", "P", "Si", "Si", "Si", "Si", "Zr", "Zr", "Zr", "Zr", "Si", "Si", "Si", "Si", "Si", "Si", "Si", "Si", "Zr", "Zr", "Zr", "Zr", "Si", "Si", "Si", "Si", "Si", "Si", "Si", "Si", "Zr", "Zr", "Zr", "Zr"], "cartesian_positions_angstrom": [[-0.003, 3.854, -13.515], [3.851, 7.708, -13.517], [-0.003, 0.002, -13.515], [3.851, 3.856, -13.517], [5.776, 1.928, -13.503], [1.924, 5.782, -13.5], [1.924, 1.928, -13.503], [5.776, 5.782, -13.5], [5.777, 7.709, -11.465], [5.777, 3.854, -11.465], [1.924, 3.854, -11.465], [1.924, 7.709, -11.465], [3.852, 5.781, -10.434], [3.852, 1.928, -10.438], [-0.002, 1.928, -10.436], [-0.002, 5.781, -10.435], [1.925, 5.781, -8.884], [1.925, 1.927, -8.884], [5.78, 5.781, -8.884], [5.78, 1.927, -8.884], [5.78, 0.0, -7.509], [1.926, 0.0, -7.509], [5.78, 3.854, -7.509], [1.926, 3.854, -7.509], [3.853, 3.854, -6.13], [3.853, 0.0, -6.13], [-0.001, 3.854, -6.13], [-0.001, 0.0, -6.13], [3.854, 5.781, -4.769], [3.854, 1.927, -4.769], [0.0, 5.781, -4.769], [0.0, 1.927, -4.769], [5.781, 1.927, -3.406], [5.781, 5.781, -3.406], [1.927, 1.927, -3.406], [1.927, 5.781, -3.406], [5.781, 3.854, -2.044], [5.781, 0.0, -2.044], [1.927, 3.854, -2.044], [1.927, 0.0, -2.044], [0.0, 0.0, -0.681], [0.0, 3.854, -0.681], [3.854, 0.0, -0.681], [3.854, 3.854, -0.681], [0.0, 1.927, 0.681], [0.0, 5.781, 0.681], [3.854, 1.927, 0.681], [3.854, 5.781, 0.681], [1.927, 5.781, 2.044], [1.927, 1.927, 2.044], [5.781, 5.781, 2.044], [5.781, 1.927, 2.044], [1.927, 0.0, 3.406], [1.927, 3.854, 3.406], [5.781, 0.0, 3.406], [5.781, 3.854, 3.406], [3.854, 3.854, 4.769], [3.854, 0.0, 4.769], [7.708, 3.854, 4.769], [7.708, 0.0, 4.769], [3.853, 5.779, 6.13], [3.853, 1.929, 6.13], [7.707, 5.777, 6.125], [7.707, 1.93, 6.125], [5.783, 1.929, 7.504], [1.922, 5.778, 7.503], [5.784, 5.778, 7.504], [1.922, 1.929, 7.504], [1.915, 7.707, 8.85], [5.79, 7.707, 8.85], [5.784, 3.854, 8.874], [1.921, 3.854, 8.873], [3.852, 7.706, 10.2], [3.852, 3.853, 10.253], [-0.002, 7.707, 10.242], [-0.002, 3.853, 10.269], [3.851, 1.895, 11.572], [3.851, 5.81, 11.572], [7.705, 1.911, 11.634], [7.705, 5.797, 11.635], [5.737, 5.676, 13.454], [1.964, 5.675, 13.455], [5.737, 2.024, 13.455], [1.965, 2.025, 13.455], [7.704, 7.704, 14.163], [3.85, 7.704, 14.186], [7.704, 3.85, 14.243], [3.852, 3.85, 13.945], [5.788, 7.704, 15.679], [1.911, 7.704, 15.679], [1.931, 3.85, 15.691], [5.769, 3.85, 15.691], [3.85, 1.968, 16.384], [3.849, 5.732, 16.384], [7.703, 1.924, 16.425], [7.703, 5.777, 16.425], [1.932, 1.925, 18.508], [1.932, 5.775, 18.508], [5.767, 1.926, 18.508], [5.767, 5.775, 18.508], [7.703, 3.85, 18.511], [7.703, 7.704, 18.525], [3.85, 3.85, 18.514], [3.85, 7.704, 18.496], [1.927, 3.85, 20.62], [1.933, 7.704, 20.613], [5.772, 3.85, 20.62], [5.766, 7.704, 20.613], [7.703, 1.918, 21.332], [7.703, 5.782, 21.332], [3.849, 1.921, 21.341], [3.849, 5.779, 21.341], [1.921, 1.923, 22.88], [1.921, 5.777, 22.88], [5.778, 1.923, 22.88], [5.778, 5.777, 22.88], [7.703, 7.704, 23.576], [7.703, 3.85, 23.57], [3.849, 7.704, 23.579], [3.849, 3.85, 23.578]]}}, {"contact_face": "(110)", "contact_strains_percent": [5.1, 0.7], "area_angstrom2": 59.4, "formula": "Ga32P36Si25Zr19", "electron_barrier_eV": 0.97, "hole_barrier_eV": 1.27, "interface_energy_J_per_m2": 0.55, "rough_electron_barriers_at_the_semiconductors_upper_and_lower_faces_from_the_field_in_its_middle_eV": [0.87, 1.06], "k_mesh": [4, 4, 1], "largest_force_eV_per_angstrom": 0.111, "relaxation_settled": true, "thickest_mixed_layer_angstrom": 1.6, "contact_atoms": 44, "contact_atoms_over_3.6_angstrom_from_the_semiconductors": 22, "structure_from_the_learned_potential": {"lattice_angstrom": [[7.707, 0.0, 0.0], [0.0, 7.707, 0.0], [3.534, 1.183, 36.562]], "species": ["Si", "Si", "Si", "Si", "Si", "Si", "Zr", "Zr", "Si", "Zr", "Zr", "P", "P", "P", "P", "Zr", "Zr", "Ga", "Ga", "Ga", "Ga", "P", "P", "P", "P", "Ga", "Ga", "Ga", "Ga", "P", "P", "P", "P", "Ga", "Ga", "Ga", "Ga", "P", "P", "P", "P", "Ga", "Ga", "Ga", "Ga", "P", "P", "P", "P", "Ga", "Ga", "Ga", "Ga", "P", "P", "P", "P", "Ga", "Ga", "Ga", "Ga", "P", "P", "P", "P", "Ga", "Ga", "Ga", "Ga", "P", "P", "P", "P", "Ga", "Ga", "Ga", "Ga", "Zr", "P", "P", "P", "P", "Zr", "Zr", "Zr", "Zr", "Si", "Si", "Si", "Si", "Si", "Si", "Si", "Si", "Zr", "Zr", "Zr", "Zr", "Si", "Si", "Si", "Si", "Si", "Si", "Si", "Si", "Zr", "Zr", "Zr", "Zr", "Si", "Si"], "cartesian_positions_angstrom": [[0.323, 5.147, -14.404], [4.154, 5.143, -14.403], [6.091, 3.674, -14.136], [2.236, 3.656, -14.045], [4.028, 0.633, -13.433], [0.462, 0.63, -13.411], [6.098, 6.258, -12.812], [2.245, 6.276, -12.798], [6.096, 1.2, -12.338], [4.262, 3.295, -12.2], [0.208, 3.318, -12.191], [2.213, 2.265, -10.881], [4.076, 5.53, -10.68], [0.128, 5.532, -10.641], [6.16, 2.346, -10.432], [4.043, 0.469, -10.71], [0.437, 0.451, -10.678], [5.912, 5.667, -9.064], [2.087, 5.738, -9.15], [2.582, 2.008, -8.578], [5.144, 1.9, -8.378], [5.792, 7.552, -7.512], [1.876, 7.669, -7.621], [1.977, 3.968, -7.515], [5.785, 3.913, -7.441], [3.856, 3.907, -6.087], [3.826, -0.051, -6.138], [0.035, 3.862, -6.13], [0.004, -0.016, -6.125], [3.854, 5.781, -4.769], [3.854, 1.927, -4.769], [0.0, 5.781, -4.769], [0.0, 1.927, -4.769], [5.781, 1.927, -3.406], [5.781, 5.781, -3.406], [1.927, 1.927, -3.406], [1.927, 5.781, -3.406], [5.781, 3.854, -2.044], [5.781, 0.0, -2.044], [1.927, 3.854, -2.044], [1.927, 0.0, -2.044], [0.0, 0.0, -0.681], [0.0, 3.854, -0.681], [3.854, 0.0, -0.681], [3.854, 3.854, -0.681], [0.0, 1.927, 0.681], [0.0, 5.781, 0.681], [3.854, 1.927, 0.681], [3.854, 5.781, 0.681], [1.927, 5.781, 2.044], [1.927, 1.927, 2.044], [5.781, 5.781, 2.044], [5.781, 1.927, 2.044], [1.927, 0.0, 3.406], [1.927, 3.854, 3.406], [5.781, 0.0, 3.406], [5.781, 3.854, 3.406], [3.854, 3.854, 4.769], [3.854, 0.0, 4.769], [7.708, 3.854, 4.769], [7.708, 0.0, 4.769], [3.841, 5.81, 6.135], [3.873, 1.895, 6.147], [7.718, 5.81, 6.134], [7.686, 1.895, 6.146], [1.926, 1.852, 7.448], [1.926, 5.872, 7.504], [5.78, 5.851, 7.453], [5.78, 1.832, 7.55], [5.781, 3.862, 8.684], [1.926, 3.798, 8.789], [5.782, 7.654, 9.02], [1.932, 0.053, 9.11], [7.629, 4.508, 9.928], [3.931, 4.505, 9.927], [7.664, 6.932, 10.309], [3.907, 6.928, 10.312], [1.919, 2.216, 10.939], [7.681, 3.42, 11.985], [3.86, 3.422, 11.987], [7.726, 6.992, 12.719], [3.826, 6.99, 12.722], [5.771, 4.917, 13.228], [1.918, 4.932, 13.242], [0.03, 1.746, 13.98], [3.8, 1.746, 13.98], [5.764, 7.471, 14.431], [1.911, 7.461, 14.497], [3.846, 4.505, 15.149], [7.693, 4.505, 15.149], [5.77, 3.032, 15.415], [1.917, 3.055, 15.443], [7.698, 0.135, 16.214], [3.849, 0.135, 16.215], [1.918, 5.744, 16.704], [5.771, 5.757, 16.689], [7.694, 2.682, 17.426], [3.845, 2.682, 17.426], [1.913, 0.597, 17.931], [5.768, 0.596, 17.942], [7.698, 5.387, 18.651], [3.844, 5.387, 18.653], [1.918, 3.921, 19.003], [5.77, 3.919, 18.99], [7.703, 1.007, 19.688], [3.848, 1.007, 19.687], [1.92, 6.654, 20.195], [5.774, 6.622, 20.197], [7.678, 3.546, 20.941], [3.865, 3.543, 20.945], [1.922, 1.442, 21.491], [5.771, 1.42, 21.415]]}, "structure_relaxed_in_r2scan": {"lattice_angstrom": [[7.707, 0.0, 0.0], [0.0, 7.707, 0.0], [3.465, 1.314, 36.597]], "species": ["Si", "Si", "Si", "Si", "Si", "Si", "Zr", "Zr", "Si", "Zr", "Zr", "P", "P", "P", "P", "Zr", "Zr", "Ga", "Ga", "Ga", "Ga", "P", "P", "P", "P", "Ga", "Ga", "Ga", "Ga", "P", "P", "P", "P", "Ga", "Ga", "Ga", "Ga", "P", "P", "P", "P", "Ga", "Ga", "Ga", "Ga", "P", "P", "P", "P", "Ga", "Ga", "Ga", "Ga", "P", "P", "P", "P", "Ga", "Ga", "Ga", "Ga", "P", "P", "P", "P", "Ga", "Ga", "Ga", "Ga", "P", "P", "P", "P", "Ga", "Ga", "Ga", "Ga", "Zr", "P", "P", "P", "P", "Zr", "Zr", "Zr", "Zr", "Si", "Si", "Si", "Si", "Si", "Si", "Si", "Si", "Zr", "Zr", "Zr", "Zr", "Si", "Si", "Si", "Si", "Si", "Si", "Si", "Si", "Zr", "Zr", "Zr", "Zr", "Si", "Si"], "cartesian_positions_angstrom": [[0.394, 4.97, -14.456], [4.232, 4.966, -14.462], [6.17, 3.514, -14.157], [2.311, 3.512, -14.062], [4.114, 0.496, -13.433], [0.515, 0.503, -13.416], [6.179, 6.105, -12.88], [2.316, 6.127, -12.895], [6.158, 1.037, -12.293], [4.344, 3.156, -12.209], [0.292, 3.183, -12.175], [2.303, 2.044, -10.932], [4.31, 5.39, -10.905], [0.196, 5.403, -10.734], [6.248, 2.184, -10.392], [4.131, 0.242, -10.65], [0.515, 0.269, -10.654], [5.972, 5.58, -9.13], [2.214, 5.983, -9.261], [2.559, 2.041, -8.608], [5.113, 1.901, -8.384], [5.72, 7.517, -7.534], [1.802, 7.758, -7.546], [2.016, 4.081, -7.626], [5.796, 3.901, -7.428], [3.837, 3.924, -6.118], [3.77, -0.058, -6.157], [0.083, 3.874, -6.176], [-0.053, 0.001, -6.131], [3.854, 5.781, -4.769], [3.854, 1.927, -4.769], [0.0, 5.781, -4.769], [0.0, 1.927, -4.769], [5.781, 1.927, -3.406], [5.781, 5.781, -3.406], [1.927, 1.927, -3.406], [1.927, 5.781, -3.406], [5.781, 3.854, -2.044], [5.781, 0.0, -2.044], [1.927, 3.854, -2.044], [1.927, 0.0, -2.044], [0.0, 0.0, -0.681], [0.0, 3.854, -0.681], [3.854, 0.0, -0.681], [3.854, 3.854, -0.681], [0.0, 1.927, 0.681], [0.0, 5.781, 0.681], [3.854, 1.927, 0.681], [3.854, 5.781, 0.681], [1.927, 5.781, 2.044], [1.927, 1.927, 2.044], [5.781, 5.781, 2.044], [5.781, 1.927, 2.044], [1.927, 0.0, 3.406], [1.927, 3.854, 3.406], [5.781, 0.0, 3.406], [5.781, 3.854, 3.406], [3.854, 3.854, 4.769], [3.854, 0.0, 4.769], [7.708, 3.854, 4.769], [7.708, 0.0, 4.769], [3.841, 5.806, 6.131], [3.873, 1.898, 6.14], [7.724, 5.806, 6.131], [7.69, 1.898, 6.14], [1.928, 1.867, 7.467], [1.929, 5.846, 7.526], [5.782, 5.852, 7.458], [5.782, 1.835, 7.551], [5.782, 3.859, 8.686], [1.929, 3.792, 8.822], [5.785, 7.668, 9.022], [1.932, 0.054, 9.076], [7.636, 4.487, 9.941], [3.929, 4.487, 9.942], [7.686, 6.917, 10.297], [3.886, 6.917, 10.298], [1.925, 2.145, 11.1], [7.667, 3.429, 11.991], [3.889, 3.431, 11.993], [7.756, 6.996, 12.727], [3.808, 6.996, 12.727], [5.778, 4.924, 13.24], [1.925, 4.928, 13.25], [0.039, 1.763, 13.998], [3.802, 1.764, 13.997], [5.774, 7.483, 14.41], [1.921, 7.477, 14.455], [3.85, 4.549, 15.169], [7.705, 4.55, 15.17], [5.775, 3.06, 15.416], [1.922, 3.084, 15.457], [7.691, 0.135, 16.186], [3.862, 0.134, 16.186], [1.923, 5.754, 16.704], [5.779, 5.767, 16.688], [7.695, 2.688, 17.431], [3.853, 2.687, 17.43], [1.921, 0.607, 17.947], [5.777, 0.591, 17.939], [7.705, 5.37, 18.64], [3.846, 5.371, 18.643], [1.921, 3.915, 19.019], [5.774, 3.923, 18.994], [7.701, 0.999, 19.678], [3.847, 1.002, 19.683], [1.924, 6.643, 20.192], [5.776, 6.609, 20.192], [7.674, 3.53, 20.947], [3.872, 3.532, 20.953], [1.924, 1.456, 21.519], [5.768, 1.412, 21.449]]}}, {"contact_face": "(010)", "contact_strains_percent": [-6.0, -6.5], "area_angstrom2": 59.4, "formula": "Ga32P38Si30Zr20", "electron_barrier_eV": 1.34, "hole_barrier_eV": 0.89, "interface_energy_J_per_m2": -0.45, "k_mesh": [4, 4, 1], "largest_force_eV_per_angstrom": 0.043, "relaxation_settled": true, "thickest_mixed_layer_angstrom": 0.0, "contact_atoms": 50, "contact_atoms_over_3.6_angstrom_from_the_semiconductors": 35, "structure_from_the_learned_potential": {"lattice_angstrom": [[7.707, 0.0, 0.0], [0.0, 7.707, 0.0], [-3.078, 2.31, 37.262]], "species": ["Si", "Si", "Si", "Si", "Si", "Si", "Si", "Si", "Si", "Si", "Zr", "Zr", "Zr", "Zr", "Zr", "P", "P", "P", "P", "P", "Ga", "Ga", "Ga", "Ga", "P", "P", "P", "P", "Ga", "Ga", "Ga", "Ga", "P", "P", "P", "P", "Ga", "Ga", "Ga", "Ga", "P", "P", "P", "P", "Ga", "Ga", "Ga", "Ga", "P", "P", "P", "P", "Ga", "Ga", "Ga", "Ga", "P", "P", "P", "P", "Ga", "Ga", "Ga", "Ga", "P", "P", "P", "P", "Ga", "Ga", "Ga", "Ga", "P", "P", "P", "P", "Ga", "Ga", "Ga", "Ga", "P", "P", "P", "P", "P", "Zr", "Zr", "Zr", "Zr", "Zr", "Si", "Si", "Si", "Si", "Si", "Si", "Si", "Si", "Si", "Si", "Zr", "Zr", "Zr", "Zr", "Zr", "Si", "Si", "Si", "Si", "Si", "Si", "Si", "Si", "Si", "Si", "Zr", "Zr", "Zr", "Zr", "Zr"], "cartesian_positions_angstrom": [[-0.002, 5.781, -14.004], [5.389, 6.544, -13.996], [2.314, 5.017, -13.997], [4.62, 4.234, -14.001], [3.083, 7.328, -14.0], [6.941, 3.459, -13.995], [0.763, 0.394, -13.994], [1.54, 2.706, -13.984], [6.162, 1.148, -13.984], [3.852, 1.926, -13.984], [6.154, 4.982, -11.804], [1.551, 6.576, -11.804], [3.078, 3.49, -11.774], [4.626, 0.361, -11.772], [-0.003, 1.927, -11.712], [2.334, 1.198, -10.802], [5.368, 2.656, -10.798], [6.944, 7.217, -10.776], [0.761, 4.345, -10.774], [3.851, 5.778, -10.474], [5.73, 6.077, -8.914], [1.976, 5.484, -8.914], [6.408, 2.101, -8.76], [1.306, 1.75, -8.756], [5.697, 0.192, -7.479], [2.01, 3.662, -7.479], [5.902, 4.055, -7.533], [1.808, 7.502, -7.531], [3.957, 3.846, -6.153], [3.752, 0.009, -6.152], [0.07, 3.89, -6.12], [-0.067, -0.035, -6.12], [3.854, 5.781, -4.769], [3.854, 1.927, -4.769], [0.0, 5.781, -4.769], [0.0, 1.927, -4.769], [5.781, 1.927, -3.406], [5.781, 5.781, -3.406], [1.927, 1.927, -3.406], [1.927, 5.781, -3.406], [5.781, 3.854, -2.044], [5.781, 0.0, -2.044], [1.927, 3.854, -2.044], [1.927, 0.0, -2.044], [0.0, 0.0, -0.681], [0.0, 3.854, -0.681], [3.854, 0.0, -0.681], [3.854, 3.854, -0.681], [0.0, 1.927, 0.681], [0.0, 5.781, 0.681], [3.854, 1.927, 0.681], [3.854, 5.781, 0.681], [1.927, 5.781, 2.044], [1.927, 1.927, 2.044], [5.781, 5.781, 2.044], [5.781, 1.927, 2.044], [1.927, 0.0, 3.406], [1.927, 3.854, 3.406], [5.781, 0.0, 3.406], [5.781, 3.854, 3.406], [3.854, 3.854, 4.769], [3.854, 0.0, 4.769], [7.708, 3.854, 4.769], [7.708, 0.0, 4.769], [3.852, 5.78, 6.156], [3.853, 1.926, 6.081], [7.705, 5.78, 6.141], [7.708, 1.926, 6.152], [1.98, 1.859, 7.475], [5.728, 1.995, 7.473], [1.913, 5.68, 7.527], [5.791, 5.885, 7.528], [5.965, 3.931, 8.839], [1.738, 7.631, 8.842], [2.13, 3.731, 8.894], [5.573, 0.126, 8.897], [0.172, 3.228, 10.117], [7.531, 0.629, 10.121], [4.148, 3.901, 10.278], [3.556, 7.654, 10.282], [3.859, 5.777, 11.837], [5.294, 2.685, 12.137], [2.42, 1.163, 12.137], [0.734, 4.262, 12.158], [6.982, 7.297, 12.164], [0.004, 1.924, 13.077], [6.148, 5.002, 13.136], [1.568, 6.552, 13.136], [3.06, 3.476, 13.168], [4.653, 0.372, 13.168], [0.004, 5.776, 15.344], [6.932, 3.465, 15.346], [0.784, 0.38, 15.347], [6.179, 1.158, 15.356], [4.62, 4.239, 15.357], [1.536, 2.686, 15.355], [3.095, 7.312, 15.357], [5.406, 6.545, 15.363], [2.31, 5.008, 15.363], [3.858, 1.923, 15.368], [3.859, 5.776, 17.567], [6.946, 7.318, 17.561], [5.4, 2.693, 17.564], [2.314, 1.15, 17.564], [0.77, 4.233, 17.56], [4.63, 0.382, 18.553], [0.002, 1.924, 18.556], [6.17, 5.008, 18.552], [3.083, 3.465, 18.548], [1.546, 6.545, 18.554], [3.086, 7.32, 20.072], [6.167, 1.158, 20.074], [4.625, 4.239, 20.065], [1.543, 2.699, 20.07], [0.003, 5.78, 20.071], [3.855, 1.928, 21.061], [6.937, 3.472, 21.064], [5.398, 6.548, 21.062], [2.315, 5.004, 21.065], [0.773, 0.385, 21.058]]}, "structure_relaxed_in_r2scan": {"lattice_angstrom": [[7.707, 0.0, 0.0], [0.0, 7.707, 0.0], [-3.078, 2.312, 37.242]], "species": ["Si", "Si", "Si", "Si", "Si", "Si", "Si", "Si", "Si", "Si", "Zr", "Zr", "Zr", "Zr", "Zr", "P", "P", "P", "P", "P", "Ga", "Ga", "Ga", "Ga", "P", "P", "P", "P", "Ga", "Ga", "Ga", "Ga", "P", "P", "P", "P", "Ga", "Ga", "Ga", "Ga", "P", "P", "P", "P", "Ga", "Ga", "Ga", "Ga", "P", "P", "P", "P", "Ga", "Ga", "Ga", "Ga", "P", "P", "P", "P", "Ga", "Ga", "Ga", "Ga", "P", "P", "P", "P", "Ga", "Ga", "Ga", "Ga", "P", "P", "P", "P", "Ga", "Ga", "Ga", "Ga", "P", "P", "P", "P", "P", "Zr", "Zr", "Zr", "Zr", "Zr", "Si", "Si", "Si", "Si", "Si", "Si", "Si", "Si", "Si", "Si", "Zr", "Zr", "Zr", "Zr", "Zr", "Si", "Si", "Si", "Si", "Si", "Si", "Si", "Si", "Si", "Si", "Zr", "Zr", "Zr", "Zr", "Zr"], "cartesian_positions_angstrom": [[-0.003, 5.78, -14.01], [5.383, 6.543, -13.997], [2.317, 5.016, -13.997], [4.626, 4.235, -14.01], [3.075, 7.323, -14.012], [6.939, 3.459, -13.992], [0.761, 0.393, -13.993], [1.544, 2.702, -13.994], [6.156, 1.15, -13.995], [3.85, 1.926, -13.995], [6.171, 4.978, -11.813], [1.53, 6.581, -11.814], [3.098, 3.487, -11.769], [4.602, 0.365, -11.77], [-0.004, 1.926, -11.726], [2.316, 1.213, -10.818], [5.384, 2.639, -10.818], [6.917, 7.218, -10.788], [0.784, 4.342, -10.788], [3.851, 5.78, -10.456], [5.737, 6.06, -8.912], [1.965, 5.5, -8.913], [6.394, 2.095, -8.774], [1.311, 1.757, -8.774], [5.696, 0.184, -7.485], [2.009, 3.668, -7.486], [5.904, 4.049, -7.534], [1.802, 7.511, -7.534], [3.952, 3.844, -6.156], [3.753, 0.009, -6.155], [0.073, 3.892, -6.122], [-0.074, -0.038, -6.122], [3.854, 5.781, -4.769], [3.854, 1.927, -4.769], [0.0, 5.781, -4.769], [0.0, 1.927, -4.769], [5.781, 1.927, -3.406], [5.781, 5.781, -3.406], [1.927, 1.927, -3.406], [1.927, 5.781, -3.406], [5.781, 3.854, -2.044], [5.781, 0.0, -2.044], [1.927, 3.854, -2.044], [1.927, 0.0, -2.044], [0.0, 0.0, -0.681], [0.0, 3.854, -0.681], [3.854, 0.0, -0.681], [3.854, 3.854, -0.681], [0.0, 1.927, 0.681], [0.0, 5.781, 0.681], [3.854, 1.927, 0.681], [3.854, 5.781, 0.681], [1.927, 5.781, 2.044], [1.927, 1.927, 2.044], [5.781, 5.781, 2.044], [5.781, 1.927, 2.044], [1.927, 0.0, 3.406], [1.927, 3.854, 3.406], [5.781, 0.0, 3.406], [5.781, 3.854, 3.406], [3.854, 3.854, 4.769], [3.854, 0.0, 4.769], [7.708, 3.854, 4.769], [7.708, 0.0, 4.769], [3.854, 5.78, 6.161], [3.854, 1.927, 6.085], [7.706, 5.781, 6.142], [7.706, 1.926, 6.159], [1.982, 1.854, 7.478], [5.724, 1.999, 7.481], [1.914, 5.681, 7.531], [5.793, 5.881, 7.533], [5.96, 3.932, 8.853], [1.746, 7.629, 8.851], [2.128, 3.726, 8.899], [5.579, 0.128, 8.902], [0.169, 3.233, 10.134], [7.538, 0.622, 10.134], [4.131, 3.896, 10.283], [3.574, 7.665, 10.284], [3.855, 5.78, 11.822], [5.294, 2.712, 12.157], [2.417, 1.141, 12.16], [0.713, 4.245, 12.178], [6.998, 7.314, 12.178], [0.001, 1.926, 13.094], [6.149, 5.028, 13.135], [1.561, 6.532, 13.134], [3.052, 3.459, 13.179], [4.66, 0.394, 13.179], [0.001, 5.78, 15.361], [6.934, 3.473, 15.359], [0.777, 0.379, 15.359], [6.177, 1.162, 15.361], [4.618, 4.246, 15.364], [1.534, 2.69, 15.361], [3.092, 7.313, 15.364], [5.4, 6.554, 15.378], [2.311, 5.005, 15.377], [3.856, 1.926, 15.38], [3.855, 5.78, 17.589], [6.946, 7.324, 17.585], [5.4, 2.699, 17.578], [2.309, 1.15, 17.578], [0.767, 4.238, 17.587], [4.627, 0.387, 18.546], [0.002, 1.926, 18.554], [6.169, 5.015, 18.548], [3.082, 3.463, 18.547], [1.542, 6.548, 18.549], [3.086, 7.322, 20.059], [6.166, 1.155, 20.063], [4.626, 4.238, 20.052], [1.54, 2.699, 20.064], [0.005, 5.779, 20.064], [3.854, 1.93, 21.03], [6.936, 3.474, 21.027], [5.397, 6.547, 21.03], [2.317, 5.005, 21.025], [0.773, 0.384, 21.023]]}}, {"contact_face": "(010)", "contact_strains_percent": [5.1, 4.5], "area_angstrom2": 74.3, "formula": "Ga40P45Si30Zr22", "electron_barrier_eV": 1.04, "hole_barrier_eV": 1.19, "interface_energy_J_per_m2": 0.38, "rough_electron_barriers_at_the_semiconductors_upper_and_lower_faces_from_the_field_in_its_middle_eV": [0.8, 1.29], "depth_of_the_deepest_atom_whose_bonding_differs_from_the_bulks_angstrom": 4.0, "k_mesh": [4, 4, 1], "largest_force_eV_per_angstrom": 0.089, "relaxation_settled": true, "thickest_mixed_layer_angstrom": 2.3, "contact_atoms": 52, "contact_atoms_over_3.6_angstrom_from_the_semiconductors": 21, "structure_from_the_learned_potential": {"lattice_angstrom": [[3.854, 7.707, 0.0], [-7.707, 3.854, 0.0], [2.006, -1.796, 36.214]], "species": ["Si", "Si", "Si", "Si", "Si", "Si", "Si", "Si", "Si", "Si", "Zr", "Zr", "Zr", "Zr", "Zr", "P", "P", "P", "P", "P", "Ga", "Ga", "Ga", "Ga", "Ga", "Zr", "P", "P", "P", "P", "P", "Ga", "Ga", "Ga", "Ga", "Ga", "P", "P", "P", "P", "P", "Ga", "Ga", "Ga", "Ga", "Ga", "P", "P", "P", "P", "P", "Ga", "Ga", "Ga", "Ga", "Ga", "P", "P", "P", "P", "P", "Ga", "Ga", "Ga", "Ga", "Ga", "P", "P", "P", "P", "P", "Ga", "Ga", "Ga", "Ga", "Ga", "P", "P", "P", "P", "P", "Ga", "Ga", "Ga", "Ga", "Ga", "P", "P", "P", "P", "P", "Ga", "Ga", "Ga", "Ga", "Zr", "Ga", "P", "P", "P", "P", "P", "Zr", "Zr", "Zr", "Zr", "Zr", "Si", "Si", "Si", "Si", "Si", "Si", "Si", "Si", "Si", "Si", "Zr", "Zr", "Zr", "Zr", "Zr", "Si", "Si", "Si", "Si", "Si", "Si", "Si", "Si", "Si", "Si", "Zr", "Zr", "Zr", "Zr", "Zr"], "cartesian_positions_angstrom": [[2.313, 6.544, -13.817], [-6.168, 5.028, -13.817], [-1.148, 1.561, -13.799], [-2.704, 10.023, -13.8], [-3.854, 1.933, -13.788], [-5.779, 7.719, -13.785], [-0.398, 6.949, -13.78], [-3.455, 4.634, -13.78], [-0.777, 4.237, -13.771], [-3.078, 7.338, -13.771], [1.202, 8.064, -11.719], [-5.053, 3.507, -11.718], [-1.925, 5.787, -11.658], [-4.268, 8.913, -11.67], [0.419, 2.663, -11.67], [-7.706, 3.862, -11.044], [0.812, 5.419, -10.796], [-4.661, 6.149, -10.798], [-2.418, 2.919, -10.79], [-1.439, 8.65, -10.791], [-0.909, 2.011, -9.053], [-2.938, 9.526, -9.034], [-1.927, 5.778, -8.946], [2.115, 5.664, -8.844], [-5.962, 5.901, -8.843], [0.003, 9.63, -8.695], [1.913, 7.776, -7.707], [-5.763, 3.784, -7.713], [-1.975, 3.82, -7.522], [-1.878, 7.733, -7.516], [-5.78, 7.709, -7.366], [0.02, 7.7, -6.103], [-3.87, 3.862, -6.106], [-3.806, 7.715, -6.1], [0.004, 0.0, -6.183], [-0.05, 3.845, -6.102], [-3.854, 1.927, -4.769], [-3.854, 5.781, -4.769], [-3.854, 9.634, -4.769], [0.0, 1.927, -4.769], [0.0, 5.781, -4.769], [1.927, 5.781, -3.406], [-1.927, 1.927, -3.406], [-1.927, 5.781, -3.406], [-1.927, 9.634, -3.406], [-5.781, 5.781, -3.406], [1.927, 7.708, -2.044], [-1.927, 3.854, -2.044], [-1.927, 7.708, -2.044], [-5.781, 3.854, -2.044], [1.927, 3.854, -2.044], [-3.854, 7.708, -0.681], [0.0, 0.0, -0.681], [0.0, 3.854, -0.681], [0.0, 7.708, -0.681], [-3.854, 3.854, -0.681], [-3.854, 9.634, 0.681], [0.0, 1.927, 0.681], [0.0, 5.781, 0.681], [0.0, 9.634, 0.681], [-3.854, 5.781, 0.681], [-1.927, 5.781, 2.044], [-1.927, 9.634, 2.044], [-5.781, 5.781, 2.044], [1.927, 5.781, 2.044], [-1.927, 1.927, 2.044], [-1.927, 7.708, 3.406], [-5.781, 3.854, 3.406], [1.927, 3.854, 3.406], [1.927, 7.708, 3.406], [-1.927, 3.854, 3.406], [0.0, 3.854, 4.769], [0.0, 7.708, 4.769], [-3.854, 3.854, 4.769], [-3.854, 7.708, 4.769], [-3.854, 11.561, 4.769], [0.037, 5.774, 6.126], [0.031, 9.628, 6.129], [-3.851, 5.78, 6.154], [-3.862, 9.644, 6.128], [-0.06, 1.925, 6.151], [-1.908, 9.673, 7.408], [-5.834, 5.891, 7.456], [-1.873, 5.686, 7.47], [1.95, 5.785, 7.519], [-1.962, 1.91, 7.587], [-1.957, 7.669, 8.808], [-5.774, 3.961, 8.801], [1.789, 7.644, 8.939], [1.923, 3.892, 8.932], [-1.865, 3.834, 8.976], [-3.801, 4.49, 10.172], [-3.878, 7.157, 10.193], [0.075, 3.87, 10.429], [-0.081, 7.514, 10.442], [-1.926, 9.752, 10.459], [3.506, 7.482, 10.535], [-0.829, 5.564, 12.009], [-3.461, 8.528, 12.193], [-4.188, 3.235, 12.197], [1.061, 2.49, 12.236], [2.03, 7.852, 12.476], [-3.819, 5.909, 13.013], [-0.627, 8.197, 13.108], [-6.924, 3.673, 13.14], [-1.456, 2.784, 13.142], [1.626, 5.164, 13.162], [-2.255, 7.047, 15.166], [-2.624, 4.405, 15.174], [-5.307, 4.788, 15.19], [-4.919, 7.436, 15.202], [-1.848, 9.777, 15.197], [0.06, 3.994, 15.214], [-3.006, 1.685, 15.229], [0.471, 6.685, 15.234], [-4.542, 10.146, 15.239], [-0.32, 1.314, 15.249], [-4.166, 3.231, 17.307], [-6.464, 6.311, 17.325], [-1.093, 5.53, 17.316], [-3.378, 8.601, 17.311], [2.003, 7.844, 17.334], [-3.776, 5.917, 18.072], [1.622, 5.146, 18.063], [-0.692, 8.23, 18.06], [-6.859, 3.605, 18.063], [-1.467, 2.839, 18.064], [-5.317, 4.76, 19.578], [0.077, 3.995, 19.573], [-2.233, 7.078, 19.577], [-4.543, 10.153, 19.574], [-3.009, 1.686, 19.573], [-4.942, 7.452, 20.317], [0.465, 6.687, 20.317], [-1.849, 9.773, 20.308], [-0.31, 1.299, 20.318], [-2.61, 4.388, 20.318]]}, "structure_relaxed_in_r2scan": {"lattice_angstrom": [[3.854, 7.707, 0.0], [-7.707, 3.854, 0.0], [1.778, -1.89, 36.329]], "species": ["Si", "Si", "Si", "Si", "Si", "Si", "Si", "Si", "Si", "Si", "Zr", "Zr", "Zr", "Zr", "Zr", "P", "P", "P", "P", "P", "Ga", "Ga", "Ga", "Ga", "Ga", "Zr", "P", "P", "P", "P", "P", "Ga", "Ga", "Ga", "Ga", "Ga", "P", "P", "P", "P", "P", "Ga", "Ga", "Ga", "Ga", "Ga", "P", "P", "P", "P", "P", "Ga", "Ga", "Ga", "Ga", "Ga", "P", "P", "P", "P", "P", "Ga", "Ga", "Ga", "Ga", "Ga", "P", "P", "P", "P", "P", "Ga", "Ga", "Ga", "Ga", "Ga", "P", "P", "P", "P", "P", "Ga", "Ga", "Ga", "Ga", "Ga", "P", "P", "P", "P", "P", "Ga", "Ga", "Ga", "Ga", "Zr", "Ga", "P", "P", "P", "P", "P", "Zr", "Zr", "Zr", "Zr", "Zr", "Si", "Si", "Si", "Si", "Si", "Si", "Si", "Si", "Si", "Si", "Zr", "Zr", "Zr", "Zr", "Zr", "Si", "Si", "Si", "Si", "Si", "Si", "Si", "Si", "Si", "Si", "Zr", "Zr", "Zr", "Zr", "Zr"], "cartesian_positions_angstrom": [[2.556, 6.648, -13.908], [-5.942, 5.145, -13.912], [-0.903, 1.674, -13.901], [-2.464, 10.144, -13.88], [-3.63, 2.066, -13.88], [-5.525, 7.839, -13.874], [-0.169, 7.046, -13.85], [-3.227, 4.742, -13.867], [-0.547, 4.388, -13.867], [-2.86, 7.444, -13.838], [1.482, 8.214, -11.82], [-4.771, 3.62, -11.803], [-1.693, 5.87, -11.706], [-4.033, 9.017, -11.74], [0.682, 2.838, -11.814], [-7.478, 3.983, -11.199], [1.079, 5.555, -10.884], [-4.446, 6.211, -10.791], [-2.089, 3.147, -10.926], [-1.269, 8.81, -10.798], [-0.68, 1.574, -9.514], [-2.717, 9.461, -8.929], [-1.926, 5.779, -8.951], [2.251, 5.68, -8.845], [-5.892, 5.877, -8.89], [0.537, 9.612, -8.869], [1.902, 7.716, -7.575], [-5.773, 3.781, -7.69], [-2.022, 3.83, -7.534], [-1.956, 7.69, -7.466], [-5.79, 7.7, -7.41], [0.001, 7.684, -6.111], [-3.89, 3.869, -6.141], [-3.856, 7.692, -6.084], [0.015, 0.008, -6.182], [-0.075, 3.854, -6.149], [-3.854, 1.927, -4.769], [-3.854, 5.781, -4.769], [-3.854, 9.634, -4.769], [0.0, 1.927, -4.769], [0.0, 5.781, -4.769], [1.927, 5.781, -3.406], [-1.927, 1.927, -3.406], [-1.927, 5.781, -3.406], [-1.927, 9.634, -3.406], [-5.781, 5.781, -3.406], [1.927, 7.708, -2.044], [-1.927, 3.854, -2.044], [-1.927, 7.708, -2.044], [-5.781, 3.854, -2.044], [1.927, 3.854, -2.044], [-3.854, 7.708, -0.681], [0.0, 0.0, -0.681], [0.0, 3.854, -0.681], [0.0, 7.708, -0.681], [-3.854, 3.854, -0.681], [-3.854, 9.634, 0.681], [0.0, 1.927, 0.681], [0.0, 5.781, 0.681], [0.0, 9.634, 0.681], [-3.854, 5.781, 0.681], [-1.927, 5.781, 2.044], [-1.927, 9.634, 2.044], [-5.781, 5.781, 2.044], [1.927, 5.781, 2.044], [-1.927, 1.927, 2.044], [-1.927, 7.708, 3.406], [-5.781, 3.854, 3.406], [1.927, 3.854, 3.406], [1.927, 7.708, 3.406], [-1.927, 3.854, 3.406], [0.0, 3.854, 4.769], [0.0, 7.708, 4.769], [-3.854, 3.854, 4.769], [-3.854, 7.708, 4.769], [-3.854, 11.561, 4.769], [0.033, 5.772, 6.12], [0.039, 9.625, 6.126], [-3.849, 5.782, 6.155], [-3.862, 9.647, 6.125], [-0.059, 1.925, 6.149], [-1.903, 9.669, 7.393], [-5.835, 5.876, 7.461], [-1.868, 5.685, 7.482], [1.943, 5.771, 7.512], [-1.961, 1.918, 7.596], [-1.975, 7.693, 8.79], [-5.715, 3.939, 8.781], [1.775, 7.632, 8.924], [1.925, 3.885, 8.914], [-1.847, 3.836, 8.977], [-3.795, 4.48, 10.178], [-3.871, 7.172, 10.2], [0.09, 3.873, 10.424], [-0.086, 7.545, 10.443], [-1.947, 9.761, 10.461], [3.453, 7.434, 10.534], [-0.781, 5.587, 11.992], [-3.432, 8.5, 12.207], [-4.204, 3.267, 12.2], [1.047, 2.534, 12.224], [2.045, 7.881, 12.445], [-3.818, 5.927, 13.069], [-0.589, 8.224, 13.12], [-6.945, 3.698, 13.164], [-1.433, 2.826, 13.175], [1.638, 5.171, 13.18], [-2.227, 7.052, 15.18], [-2.606, 4.44, 15.193], [-5.315, 4.828, 15.204], [-4.939, 7.434, 15.222], [-1.843, 9.79, 15.203], [0.087, 4.026, 15.232], [-3.005, 1.703, 15.241], [0.486, 6.699, 15.249], [-4.532, 10.183, 15.252], [-0.311, 1.352, 15.27], [-4.16, 3.25, 17.324], [-6.46, 6.329, 17.355], [-1.081, 5.557, 17.344], [-3.371, 8.626, 17.322], [2.01, 7.87, 17.352], [-3.769, 5.939, 18.07], [1.63, 5.171, 18.055], [-0.686, 8.252, 18.069], [-6.851, 3.627, 18.069], [-1.462, 2.864, 18.06], [-5.306, 4.78, 19.618], [0.083, 4.017, 19.602], [-2.232, 7.098, 19.614], [-4.541, 10.175, 19.609], [-2.998, 1.707, 19.609], [-4.934, 7.48, 20.325], [0.464, 6.704, 20.338], [-1.842, 9.793, 20.325], [-0.3, 1.325, 20.328], [-2.604, 4.4, 20.329]]}}], "notes_on_the_results": {"notes": ["in cells 1, 2, 3 and 4 the two interfaces together are rich in the semiconductor's anions, as the search could choose among a face's endings and add atoms; a real contact with fewer to draw on could have another barrier", "in 2 of its 4 cells the two crystals have mixed, so the interface isn't abrupt: the barrier there is that of the mixed layer found, and not of the contact's own crystal and face, and the interface energy includes the heat of that reaction, as far as this thin cell and short search let it go", "the search could add or remove atoms at the chemical potentials given, as if from a reservoir, and the interface energy includes what that gained; had the two crystals been their only source, with pure elements left over, the same cells would give 1.24 J/m², or less if those elements reacted in turn"]}, "run_times": ["structure search with the learned potential PET-MAD, 4 runs (112 to 137 atoms): 350 to 686 s each on 16 vCPUs (AMD EPYC, Intel Xeon).", "r²SCAN relaxation in our DFT code, 4 runs (112 to 137 atoms): 82 to 215 s each on 16 vCPUs (AMD EPYC, Intel Xeon).", "r²SCAN single point in our DFT code (120 atoms): 352 s on 16 vCPUs (AMD EPYC).", "r²SCAN single point in our DFT code, 3 runs (112 to 137 atoms): 88 to 130 s each on 16 vCPUs (AMD EPYC)."]}